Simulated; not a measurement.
{"material": "amorphous B₀.₉Y₀.₁O₁.₅ on InSb", "family": "amorphous insulators on silicon, germanium and other cubic channels", "design": {"channel": "InSb", "host": "B", "guest": "Y", "share": 0.1, "nitrogen": 0}, "what": "one periodic stack of amorphous B₀.₉Y₀.₁O₁.₅ and InSb(001), with two interfaces", "formula": "In48Y9B81O147Sb40", "method": "A stack is periodic, with two abrupt interfaces on InSb(001), and has no native oxide, interlayer, hydrogen or fixed charge. Both of the channel's faces end in In. The insulator has just enough extra anions to take the electrons of the faces' cut bonds. The insulator was melted and quenched between the faces by the learned potential PET-MAD, with every mass set to 25 u, under restraints that keep the channel whole, its back bonds free of anions, the anions apart and the film unpolarised. Then r²SCAN relaxed it for up to about eight steps at one k-point, with the channel's inner planes held, and lined up the two sides by the potentials at their atoms. The insulator's edges are medians over 6 cells of the glass alone, which PET-MAD quenched and r²SCAN relaxed. They are from PBE0 with 1/ε∞ of exact exchange, in one snapshot of PET-MAD's zero-point and 300 K vibrations. The channel's edges are HSE06's at r²SCAN's lattice, with the valence edge raised as spin–orbit coupling raises r²SCAN's. The code is our DFT code, but for the channel's lattice and spin–orbit shift and the glass's ε∞, which are VASP's.", "check_against_measurements": {"summary": "This method failed its check, against internal photoemission from one group on 12 channels and photoemission from seven groups on silicon. Between channels, a change in the insulator's conduction edge over the channel's valence edge was 0.68 eV off (root mean square), where 0.5 was allowed and predicting no change gives 0.70. A change of insulator was 0.69 eV off for electrons, against 0.64, and 0.87 for holes, against 0.92. Without silica, both were about twice as far off as predicting no change. Against internal photoemission, the conduction edges of insulators other than silica lay 0.5 eV too low on silicon, on average, and 0.5 eV too high on germanium. Barriers for holes were 0.7 eV too high on average, and Al₂O₃'s and HfO₂'s on silicon 0.9 to 2.3 eV too high. Nine of the alloy channels weren't compared, SiGe among them. The channel's gap, which the barrier for electrons subtracts, is unchecked, as are the density, the permittivity and the bonds.", "properties": {}}, "caveats": ["The potential feels no long-range field, and it sets where the ions near the interface end up, and so the interface's dipole. Melting eight pairs again in r²SCAN moved their mean barriers by up to 0.7 eV, and the standard errors leave that out.", "A stack has a gap if r²SCAN gives it over 0.3 eV at its one k-point. The others are averaged in, and the mean is unsound if they are the majority.", "By our own rule, a cell is partly crystallised if its cations' strongest Bragg peak is over half a perfect crystal's. Glassy ones have 0.15 to 0.4 of it, and some lie between.", "The hybrid's gaps of these glasses can miss those of real films by about 2 eV either way. Silica's is 9.9 eV against a measured 8.9 (Afanas'ev and Stesmans, 2000)."], "caution": "Some of these results are doubtful; see the notes after them.", "this_stack": {"electron_barrier_ev": 4.315, "hole_barrier_ev": 4.878, "r2scan_gap_at_one_k_point_ev": 1.181}, "mean_of_all_stacks": {"electron_barrier_ev": 4.911, "hole_barrier_ev": 4.281, "percent_with_a_gap": 100.0}, "partly_crystallised": false, "strongest_bragg_peak_of_the_cations": 0.095, "mean_atom_of_the_channel_faces": {"bonds_to_insulator_anions": 2.25, "bonds_to_insulator_cations": 0.0, "bonds_along_the_face": 0.0, "share_with_under_four_bonds": 0.0}, "largest_force_left_ev_angstrom": 0.158, "quench_ps": 13.8, "structure_from_learned_potential": {"lattice_angstrom": [[13.113, 0.0, 0.0], [0.0, 13.113, 0.0], [0.0, 0.0, 37.216]], "sites_fractional": [["In", 0.015, 0.9637, 0.4464], ["In", 0.2614, 0.2425, 0.4326], ["In", 0.9865, 0.4632, 0.4343], ["In", 0.2233, 0.6986, 0.4483], ["In", 0.5176, 0.9912, 0.437], ["In", 0.7448, 0.2056, 0.4387], ["In", 0.4891, 0.4715, 0.4326], ["In", 0.776, 0.7794, 0.4418], ["Sb", 0.127, 0.3631, 0.3913], ["Sb", 0.3858, 0.1124, 0.3937], ["Sb", 0.1343, 0.8507, 0.3992], ["Sb", 0.3678, 0.6177, 0.3975], ["Sb", 0.6351, 0.3579, 0.3947], ["Sb", 0.885, 0.0967, 0.3981], ["Sb", 0.6347, 0.8673, 0.3925], ["Sb", 0.8741, 0.6239, 0.4], ["In", 0.99, 0.2386, 0.3525], ["In", 0.2462, 0.9933, 0.3537], ["In", 0.9963, 0.7476, 0.3534], ["In", 0.2479, 0.4983, 0.3511], ["In", 0.4995, 0.249, 0.3513], ["In", 0.7505, 0.0007, 0.3506], ["In", 0.4961, 0.7455, 0.3527], ["In", 0.7484, 0.4998, 0.3535], ["Sb", 0.125, 0.125, 0.3083], ["Sb", 0.375, 0.375, 0.3083], ["Sb", 0.125, 0.625, 0.3083], ["Sb", 0.375, 0.875, 0.3083], ["Sb", 0.625, 0.125, 0.3083], ["Sb", 0.875, 0.375, 0.3083], ["Sb", 0.625, 0.625, 0.3083], ["Sb", 0.875, 0.875, 0.3083], ["In", 0.0, 0.0, 0.2643], ["In", 0.25, 0.25, 0.2643], ["In", 0.0, 0.5, 0.2643], ["In", 0.25, 0.75, 0.2643], ["In", 0.5, 0.0, 0.2643], ["In", 0.75, 0.25, 0.2643], ["In", 0.5, 0.5, 0.2643], ["In", 0.75, 0.75, 0.2643], ["Sb", 0.125, 0.375, 0.2202], ["Sb", 0.375, 0.125, 0.2202], ["Sb", 0.125, 0.875, 0.2202], ["Sb", 0.375, 0.625, 0.2202], ["Sb", 0.625, 0.375, 0.2202], ["Sb", 0.875, 0.125, 0.2202], ["Sb", 0.625, 0.875, 0.2202], ["Sb", 0.875, 0.625, 0.2202], ["In", 0.0, 0.25, 0.1762], ["In", 0.25, 0.0, 0.1762], ["In", 0.0, 0.75, 0.1762], ["In", 0.25, 0.5, 0.1762], ["In", 0.5, 0.25, 0.1762], ["In", 0.75, 0.0, 0.1762], ["In", 0.5, 0.75, 0.1762], ["In", 0.75, 0.5, 0.1762], ["Sb", 0.125, 0.125, 0.1321], ["Sb", 0.375, 0.375, 0.1321], ["Sb", 0.125, 0.625, 0.1321], ["Sb", 0.375, 0.875, 0.1321], ["Sb", 0.625, 0.125, 0.1321], ["Sb", 0.875, 0.375, 0.1321], ["Sb", 0.625, 0.625, 0.1321], ["Sb", 0.875, 0.875, 0.1321], ["In", 0.9928, 0.0082, 0.0861], ["In", 0.2453, 0.2548, 0.0884], ["In", 0.9936, 0.5077, 0.0863], ["In", 0.2477, 0.754, 0.0854], ["In", 0.4954, 0.003, 0.0858], ["In", 0.7474, 0.2541, 0.0859], ["In", 0.4947, 0.5068, 0.0894], ["In", 0.7473, 0.7541, 0.0878], ["Sb", 0.1286, 0.3858, 0.0444], ["Sb", 0.3653, 0.1334, 0.043], ["Sb", 0.1131, 0.8818, 0.0412], ["Sb", 0.3934, 0.6434, 0.0449], ["Sb", 0.6178, 0.3866, 0.0447], ["Sb", 0.8758, 0.137, 0.0384], ["Sb", 0.6225, 0.8752, 0.0439], ["Sb", 0.8668, 0.6337, 0.0417], ["In", 0.0202, 0.2572, 0.9965], ["In", 0.2272, 0.0184, 0.999], ["In", 0.9872, 0.7575, 0.9955], ["In", 0.2798, 0.5, 0.0068], ["In", 0.474, 0.2824, 0.0024], ["In", 0.7447, 0.9994, 0.0001], ["In", 0.5117, 0.7628, 0.9896], ["In", 0.7264, 0.5211, 0.9989], ["O", 0.4796, 0.2113, 0.6597], ["O", 0.7182, 0.7936, 0.7455], ["B", 0.3404, 0.1976, 0.9102], ["O", 0.1268, 0.4867, 0.6691], ["O", 0.7914, 0.1936, 0.6117], ["O", 0.4197, 0.4314, 0.6899], ["B", 0.6682, 0.1463, 0.8825], ["B", 0.1177, 0.9825, 0.8727], ["O", 0.2823, 0.4333, 0.9226], ["O", 0.0688, 0.4305, 0.4882], ["B", 0.4842, 0.1909, 0.7614], ["O", 0.1362, 0.5488, 0.8041], ["O", 0.9006, 0.2323, 0.6583], ["Y", 0.6273, 0.916, 0.9105], ["B", 0.2753, 0.3134, 0.6132], ["O", 0.9481, 0.6385, 0.822], ["O", 0.299, 0.7522, 0.7697], ["B", 0.6361, 0.511, 0.7718], ["B", 0.5787, 0.1661, 0.6599], ["Y", 0.3467, 0.9855, 0.8915], ["O", 0.9375, 0.5194, 0.9354], ["O", 0.5237, 0.9257, 0.6184], ["O", 0.5595, 0.8192, 0.7137], ["O", 0.5773, 0.2088, 0.7515], ["O", 0.0088, 0.7814, 0.5212], ["O", 0.6232, 0.102, 0.46], ["O", 0.104, 0.6493, 0.9881], ["O", 0.4082, 0.7139, 0.9517], ["O", 0.5886, 0.3297, 0.6022], ["O", 0.8127, 0.9001, 0.9174], ["O", 0.9771, 0.6591, 0.5692], ["O", 0.4579, 0.7322, 0.4783], ["B", 0.4376, 0.3213, 0.479], ["O", 0.2906, 0.8086, 0.4776], ["B", 0.0117, 0.6382, 0.8503], ["B", 0.3737, 0.8218, 0.7804], ["B", 0.4904, 0.1972, 0.5226], ["O", 0.9871, 0.621, 0.8858], ["B", 0.7768, 0.4393, 0.7382], ["O", 0.3872, 0.8441, 0.8159], ["B", 0.9663, 0.4274, 0.6299], ["O", 0.0557, 0.7798, 0.6966], ["O", 0.3715, 0.3525, 0.4525], ["O", 0.2512, 0.1559, 0.9235], ["O", 0.5192, 0.5633, 0.4843], ["B", 0.364, 0.5469, 0.8404], ["O", 0.5652, 0.1863, 0.9736], ["B", 0.4439, 0.6367, 0.4907], ["B", 0.1712, 0.6671, 0.9617], ["O", 0.6934, 0.8624, 0.8599], ["O", 0.4696, 0.954, 0.932], ["Y", 0.8477, 0.9497, 0.8607], ["O", 0.7334, 0.5113, 0.76], ["Y", 0.7701, 0.331, 0.6594], ["O", 0.5422, 0.1083, 0.5176], ["B", 0.7698, 0.8087, 0.7765], ["B", 0.9193, 0.9849, 0.6379], ["B", 0.9731, 0.8464, 0.7001], ["O", 0.1314, 0.3762, 0.8185], ["O", 0.2275, 0.7616, 0.677], ["B", 0.0354, 0.8365, 0.6177], ["O", 0.4961, 0.3254, 0.818], ["O", 0.9423, 0.4855, 0.5552], ["B", 0.8068, 0.8846, 0.6782], ["O", 0.2622, 0.6064, 0.9626], ["B", 0.743, 0.8328, 0.5152], ["O", 0.9211, 0.4552, 0.8754], ["O", 0.2277, 0.2996, 0.9609], ["O", 0.0974, 0.7677, 0.6339], ["B", 0.9044, 0.7359, 0.8171], ["O", 0.4803, 0.9192, 0.864], ["B", 0.2798, 0.5791, 0.6224], ["O", 0.8472, 0.8894, 0.9812], ["O", 0.045, 0.2545, 0.4894], ["O", 0.9121, 0.0509, 0.8167], ["O", 0.0517, 0.4579, 0.723], ["B", 0.6639, 0.8649, 0.8256], ["B", 0.5548, 0.397, 0.6283], ["O", 0.1448, 0.0744, 0.8564], ["O", 0.134, 0.1484, 0.973], ["O", 0.7974, 0.3338, 0.8601], ["O", 0.5917, 0.0752, 0.6425], ["B", 0.8612, 0.4532, 0.5754], ["O", 0.8288, 0.9599, 0.6536], ["O", 0.0148, 0.8318, 0.5815], ["O", 0.6575, 0.1926, 0.5692], ["O", 0.0776, 0.577, 0.5268], ["O", 0.2703, 0.588, 0.742], ["B", 0.7367, 0.1444, 0.5856], ["O", 0.6516, 0.2191, 0.6761], ["B", 0.9057, 0.4286, 0.9541], ["O", 0.5239, 0.3819, 0.4832], ["B", 0.4049, 0.9425, 0.961], ["B", 0.9958, 0.0392, 0.8011], ["B", 0.3286, 0.6562, 0.759], ["O", 0.8094, 0.4265, 0.9668], ["B", 0.2026, 0.2029, 0.9526], ["O", 0.7084, 0.8812, 0.6897], ["B", 0.8787, 0.1655, 0.633], ["O", 0.6772, 0.3554, 0.8137], ["O", 0.4384, 0.9123, 0.4737], ["O", 0.5941, 0.5957, 0.786], ["B", 0.7111, 0.3036, 0.8431], ["B", 0.4899, 0.5983, 0.7917], ["O", 0.4181, 0.074, 0.624], ["O", 0.2442, 0.9207, 0.7084], ["O", 0.5673, 0.8498, 0.813], ["O", 0.8608, 0.3793, 0.4482], ["O", 0.5858, 0.4329, 0.8919], ["B", 0.4592, 0.8478, 0.6135], ["B", 0.0792, 0.1573, 0.4785], ["B", 0.7207, 0.4588, 0.5292], ["O", 0.8806, 0.433, 0.7359], ["O", 0.2341, 0.2943, 0.7315], ["O", 0.284, 0.6125, 0.8337], ["B", 0.6524, 0.5102, 0.895], ["O", 0.1471, 0.3278, 0.5348], ["O", 0.7417, 0.8846, 0.8007], ["O", 0.7823, 0.4602, 0.4991], ["B", 0.7286, 0.9992, 0.5442], ["B", 0.9992, 0.5717, 0.5511], ["O", 0.8783, 0.8145, 0.6886], ["O", 0.2203, 0.3639, 0.6385], ["O", 0.4289, 0.9035, 0.9931], ["B", 0.3462, 0.6425, 0.9411], ["O", 0.1923, 0.9133, 0.8812], ["B", 0.1819, 0.6095, 0.829], ["B", 0.5094, 0.0238, 0.6287], ["B", 0.3292, 0.4977, 0.9003], ["O", 0.3134, 0.6603, 0.6034], ["B", 0.6619, 0.8327, 0.7178], ["O", 0.4246, 0.2303, 0.4957], ["O", 0.0923, 0.2614, 0.7709], ["O", 0.7238, 0.3815, 0.7149], ["O", 0.3307, 0.5445, 0.6539], ["O", 0.354, 0.4677, 0.865], ["O", 0.6196, 0.4719, 0.5295], ["O", 0.0192, 0.9595, 0.8802], ["B", 0.0986, 0.533, 0.495], ["B", 0.6246, 0.6628, 0.9396], ["O", 0.1047, 0.173, 0.7145], ["O", 0.6065, 0.1739, 0.9118], ["O", 0.7655, 0.4453, 0.5628], ["O", 0.3057, 0.9762, 0.9528], ["O", 0.0564, 0.4187, 0.6142], ["O", 0.7232, 0.8958, 0.5439], ["B", 0.5286, 0.4705, 0.5097], ["O", 0.0798, 0.0266, 0.785], ["O", 0.9997, 0.9179, 0.6363], ["O", 0.4994, 0.257, 0.5523], ["O", 0.1938, 0.2126, 0.8214], ["O", 0.2928, 0.0631, 0.8175], ["O", 0.5733, 0.4223, 0.7688], ["B", 0.316, 0.3553, 0.9466], ["Y", 0.1231, 0.0125, 0.7277], ["B", 0.4065, 0.1726, 0.6359], ["B", 0.3518, 0.5111, 0.5243], ["B", 0.8198, 0.4302, 0.872], ["B", 0.9738, 0.4483, 0.7489], ["O", 0.4332, 0.8692, 0.7556], ["O", 0.6675, 0.0462, 0.9526], ["O", 0.8311, 0.7729, 0.519], ["O", 0.7132, 0.0508, 0.5121], ["B", 0.627, 0.0885, 0.4971], ["O", 0.9985, 0.4483, 0.7838], ["O", 0.9181, 0.8431, 0.4685], ["B", 0.3936, 0.8204, 0.4772], ["O", 0.2587, 0.4669, 0.5305], ["O", 0.6317, 0.6059, 0.9091], ["B", 0.2842, 0.8342, 0.6957], ["B", 0.46, 0.8333, 0.722], ["B", 0.1507, 0.449, 0.6313], ["O", 0.7597, 0.0478, 0.5746], ["Y", 0.4999, 0.304, 0.8763], ["O", 0.9518, 0.4434, 0.6668], ["B", 0.376, 0.7397, 0.6082], ["O", 0.4595, 0.4432, 0.6259], ["B", 0.9211, 0.8009, 0.5029], ["B", 0.2067, 0.1133, 0.8311], ["O", 0.7164, 0.0596, 0.8781], ["B", 0.7981, 0.375, 0.4776], ["O", 0.3523, 0.6037, 0.5056], ["Y", 0.5595, 0.3339, 0.7111], ["B", 0.4105, 0.4731, 0.6565], ["O", 0.3884, 0.8109, 0.6966], ["B", 0.1361, 0.2814, 0.8037], ["O", 0.4826, 0.7438, 0.6101], ["O", 0.1962, 0.5301, 0.6112], ["B", 0.0384, 0.4625, 0.6864], ["O", 0.7455, 0.2878, 0.4846], ["O", 0.6159, 0.4144, 0.6563], ["O", 0.4093, 0.2547, 0.7421], ["O", 0.6903, 0.8291, 0.4844], ["O", 0.9332, 0.0798, 0.6244], ["B", 0.3417, 0.1053, 0.7883], ["O", 0.1696, 0.1475, 0.4612], ["O", 0.7513, 0.5035, 0.8811], ["O", 0.4542, 0.5583, 0.8232], ["O", 0.9264, 0.8069, 0.8422], ["O", 0.1152, 0.6712, 0.8483], ["B", 0.8681, 0.8678, 0.9459], ["O", 0.6115, 0.7676, 0.9392], ["B", 0.5771, 0.3607, 0.8011], ["O", 0.1247, 0.5833, 0.4645], ["O", 0.9548, 0.8054, 0.9417], ["O", 0.3897, 0.1523, 0.8828], ["O", 0.3301, 0.2295, 0.6232], ["O", 0.6232, 0.6195, 0.9737], ["O", 0.165, 0.7338, 0.9344], ["B", 0.9456, 0.5305, 0.8999], ["O", 0.3527, 0.8442, 0.6094], ["O", 0.9871, 0.9386, 0.7147], ["O", 0.4322, 0.6343, 0.7646], ["O", 0.8484, 0.7453, 0.7858], ["O", 0.8741, 0.423, 0.6112], ["O", 0.6547, 0.2216, 0.8553], ["B", 0.6125, 0.1352, 0.9479], ["B", 0.1352, 0.2386, 0.7382], ["B", 0.3096, 0.2299, 0.7436], ["B", 0.002, 0.756, 0.5578], ["B", 0.0874, 0.4581, 0.8022], ["B", 0.0876, 0.3364, 0.5051], ["O", 0.2799, 0.1389, 0.7596], ["Y", 0.2593, 0.4661, 0.7072], ["O", 0.3827, 0.2846, 0.9247], ["O", 0.4432, 0.1206, 0.7856], ["O", 0.9744, 0.3519, 0.9564], ["O", 0.3568, 0.5951, 0.9081], ["B", 0.5817, 0.2615, 0.5751], ["O", 0.0136, 0.0778, 0.4825], ["O", 0.3759, 0.3936, 0.9771], ["B", 0.4796, 0.8726, 0.8317], ["O", 0.2773, 0.3428, 0.5779], ["B", 0.1256, 0.7712, 0.6699], ["B", 0.2282, 0.3811, 0.549], ["O", 0.4397, 0.4639, 0.5321], ["Y", 0.066, 0.7962, 0.8963]]}, "structure_after_r2scan": {"lattice_angstrom": [[13.113, 0.0, 0.0], [0.0, 13.113, 0.0], [0.0, 0.0, 37.216]], "sites_fractional": [["In", 0.0088, 0.9908, 0.4445], ["In", 0.2668, 0.2525, 0.4363], ["In", 0.9824, 0.4628, 0.4351], ["In", 0.2326, 0.7201, 0.4459], ["In", 0.5207, 0.0054, 0.4403], ["In", 0.7383, 0.2189, 0.4401], ["In", 0.4911, 0.4771, 0.4332], ["In", 0.7752, 0.7854, 0.4439], ["Sb", 0.1288, 0.3662, 0.3935], ["Sb", 0.3853, 0.1188, 0.3961], ["Sb", 0.1311, 0.8669, 0.4003], ["Sb", 0.37, 0.6216, 0.3975], ["Sb", 0.6328, 0.3628, 0.3944], ["Sb", 0.8763, 0.1088, 0.3979], ["Sb", 0.6331, 0.8743, 0.3957], ["Sb", 0.8767, 0.6291, 0.4024], ["In", 0.9936, 0.2423, 0.3526], ["In", 0.2495, 0.9972, 0.3539], ["In", 0.9999, 0.7514, 0.3543], ["In", 0.249, 0.5002, 0.3515], ["In", 0.4994, 0.2493, 0.3511], ["In", 0.75, 0.9998, 0.3507], ["In", 0.4994, 0.7482, 0.3534], ["In", 0.7528, 0.5042, 0.3542], ["Sb", 0.125, 0.125, 0.3083], ["Sb", 0.375, 0.375, 0.3083], ["Sb", 0.125, 0.625, 0.3083], ["Sb", 0.375, 0.875, 0.3083], ["Sb", 0.625, 0.125, 0.3083], ["Sb", 0.875, 0.375, 0.3083], ["Sb", 0.625, 0.625, 0.3083], ["Sb", 0.875, 0.875, 0.3083], ["In", 0.0, 0.0, 0.2643], ["In", 0.25, 0.25, 0.2643], ["In", 0.0, 0.5, 0.2643], ["In", 0.25, 0.75, 0.2643], ["In", 0.5, 0.0, 0.2643], ["In", 0.75, 0.25, 0.2643], ["In", 0.5, 0.5, 0.2643], ["In", 0.75, 0.75, 0.2643], ["Sb", 0.125, 0.375, 0.2202], ["Sb", 0.375, 0.125, 0.2202], ["Sb", 0.125, 0.875, 0.2202], ["Sb", 0.375, 0.625, 0.2202], ["Sb", 0.625, 0.375, 0.2202], ["Sb", 0.875, 0.125, 0.2202], ["Sb", 0.625, 0.875, 0.2202], ["Sb", 0.875, 0.625, 0.2202], ["In", 0.0, 0.25, 0.1762], ["In", 0.25, 0.0, 0.1762], ["In", 0.0, 0.75, 0.1762], ["In", 0.25, 0.5, 0.1762], ["In", 0.5, 0.25, 0.1762], ["In", 0.75, 0.0, 0.1762], ["In", 0.5, 0.75, 0.1762], ["In", 0.75, 0.5, 0.1762], ["Sb", 0.125, 0.125, 0.1321], ["Sb", 0.375, 0.375, 0.1321], ["Sb", 0.125, 0.625, 0.1321], ["Sb", 0.375, 0.875, 0.1321], ["Sb", 0.625, 0.125, 0.1321], ["Sb", 0.875, 0.375, 0.1321], ["Sb", 0.625, 0.625, 0.1321], ["Sb", 0.875, 0.875, 0.1321], ["In", 0.9943, 0.0053, 0.0871], ["In", 0.2475, 0.2519, 0.0884], ["In", 0.9977, 0.5032, 0.087], ["In", 0.2492, 0.7516, 0.0862], ["In", 0.4978, 1.0, 0.0865], ["In", 0.7506, 0.25, 0.0869], ["In", 0.4988, 0.5022, 0.0903], ["In", 0.7468, 0.7543, 0.0883], ["Sb", 0.1277, 0.3788, 0.0439], ["Sb", 0.3652, 0.1244, 0.0433], ["Sb", 0.114, 0.8763, 0.0427], ["Sb", 0.3913, 0.6343, 0.0458], ["Sb", 0.6178, 0.3768, 0.0463], ["Sb", 0.874, 0.1282, 0.0393], ["Sb", 0.6164, 0.8665, 0.0437], ["Sb", 0.8684, 0.6293, 0.0444], ["In", 0.0227, 0.2398, 0.9992], ["In", 0.23, 0.0071, 0.0], ["In", 0.9891, 0.7501, 0.999], ["In", 0.2818, 0.4882, 0.0075], ["In", 0.4786, 0.2685, 0.0041], ["In", 0.7463, 0.987, 0.0023], ["In", 0.5055, 0.745, 0.9907], ["In", 0.7329, 0.5094, 0.004], ["O", 0.4899, 0.2137, 0.6542], ["O", 0.7368, 0.7437, 0.751], ["B", 0.3367, 0.1843, 0.9113], ["O", 0.1428, 0.5051, 0.667], ["O", 0.8181, 0.193, 0.6152], ["O", 0.4338, 0.41, 0.6915], ["B", 0.6722, 0.1234, 0.883], ["B", 0.1106, 0.9683, 0.8729], ["O", 0.2799, 0.421, 0.9276], ["O", 0.0633, 0.4591, 0.4896], ["B", 0.4857, 0.1761, 0.7654], ["O", 0.1332, 0.5208, 0.7979], ["O", 0.9049, 0.2134, 0.6683], ["Y", 0.6269, 0.896, 0.9131], ["B", 0.2838, 0.3303, 0.6099], ["O", 0.9634, 0.6003, 0.8319], ["O", 0.3163, 0.7193, 0.7728], ["B", 0.6489, 0.4897, 0.7756], ["B", 0.5887, 0.1702, 0.6532], ["Y", 0.3487, 0.9696, 0.8917], ["O", 0.9365, 0.5032, 0.9444], ["O", 0.5411, 0.9541, 0.5968], ["O", 0.5774, 0.7686, 0.7207], ["O", 0.5797, 0.1888, 0.7555], ["O", 0.0251, 0.8355, 0.5174], ["O", 0.6187, 0.1171, 0.4656], ["O", 0.1078, 0.6446, 0.9917], ["O", 0.417, 0.6876, 0.9487], ["O", 0.6407, 0.3435, 0.6095], ["O", 0.8125, 0.8826, 0.9197], ["O", 0.005, 0.7125, 0.5661], ["O", 0.4679, 0.7493, 0.4766], ["B", 0.449, 0.3355, 0.4845], ["O", 0.3018, 0.8279, 0.4758], ["B", 0.0316, 0.5945, 0.8589], ["B", 0.386, 0.7937, 0.7826], ["B", 0.5148, 0.2242, 0.5311], ["O", 0.0059, 0.5951, 0.895], ["B", 0.7841, 0.4287, 0.7358], ["O", 0.3913, 0.8264, 0.8177], ["B", 0.9888, 0.4504, 0.6223], ["O", 0.0644, 0.7428, 0.6818], ["O", 0.3792, 0.3567, 0.4581], ["O", 0.2433, 0.1479, 0.9224], ["O", 0.5258, 0.5794, 0.4834], ["B", 0.3742, 0.5119, 0.8431], ["O", 0.5671, 0.1726, 0.9735], ["B", 0.4528, 0.6548, 0.4894], ["B", 0.1738, 0.6634, 0.9651], ["O", 0.695, 0.8314, 0.8645], ["O", 0.4669, 0.9274, 0.9333], ["Y", 0.8475, 0.9189, 0.8618], ["O", 0.7415, 0.4951, 0.7599], ["Y", 0.7861, 0.3238, 0.6603], ["O", 0.5621, 0.1325, 0.5272], ["B", 0.7818, 0.7595, 0.783], ["B", 0.9165, 0.9647, 0.643], ["B", 0.9962, 0.8171, 0.6933], ["O", 0.0949, 0.3549, 0.8164], ["O", 0.2465, 0.7432, 0.6755], ["B", 0.0636, 0.8612, 0.6137], ["O", 0.5049, 0.3105, 0.8219], ["O", 0.9455, 0.5446, 0.5532], ["B", 0.8187, 0.8623, 0.6867], ["O", 0.2621, 0.5995, 0.9642], ["B", 0.765, 0.8341, 0.5169], ["O", 0.9296, 0.4345, 0.8849], ["O", 0.2306, 0.2822, 0.9645], ["O", 0.1454, 0.8194, 0.6309], ["B", 0.9166, 0.6948, 0.8258], ["O", 0.4855, 0.9034, 0.865], ["B", 0.3218, 0.5877, 0.6272], ["O", 0.8484, 0.8766, 0.9835], ["O", 0.0445, 0.2827, 0.4876], ["O", 0.9157, 0.998, 0.8127], ["O", 0.0591, 0.454, 0.7175], ["B", 0.6671, 0.8244, 0.8301], ["B", 0.5884, 0.404, 0.6347], ["O", 0.1275, 0.0582, 0.8539], ["O", 0.1331, 0.133, 0.9739], ["O", 0.8059, 0.3168, 0.8654], ["O", 0.6058, 0.0906, 0.63], ["B", 0.8739, 0.4921, 0.5717], ["O", 0.8343, 0.9446, 0.6646], ["O", 0.0682, 0.8764, 0.5772], ["O", 0.7024, 0.2218, 0.5684], ["O", 0.0808, 0.621, 0.5201], ["O", 0.2927, 0.5572, 0.7436], ["B", 0.7671, 0.1562, 0.5854], ["O", 0.6588, 0.2119, 0.6745], ["B", 0.911, 0.4083, 0.9614], ["O", 0.5341, 0.3993, 0.4845], ["B", 0.3986, 0.9236, 0.9614], ["B", 0.9992, 0.9971, 0.7965], ["B", 0.3478, 0.6229, 0.7629], ["O", 0.822, 0.4019, 0.9793], ["B", 0.2, 0.1893, 0.9535], ["O", 0.7217, 0.8517, 0.6998], ["B", 0.8905, 0.1518, 0.6407], ["O", 0.6854, 0.3438, 0.8191], ["O", 0.4513, 0.9295, 0.4802], ["O", 0.6111, 0.5682, 0.795], ["B", 0.7205, 0.2882, 0.8475], ["B", 0.5062, 0.5708, 0.8], ["O", 0.4348, 0.0989, 0.6088], ["O", 0.2719, 0.897, 0.7088], ["O", 0.5702, 0.8107, 0.8179], ["O", 0.8568, 0.378, 0.4487], ["O", 0.5941, 0.4091, 0.8973], ["B", 0.4907, 0.8662, 0.6009], ["B", 0.0776, 0.1821, 0.479], ["B", 0.726, 0.4828, 0.5284], ["O", 0.8818, 0.4499, 0.7236], ["O", 0.2403, 0.2789, 0.7309], ["O", 0.2915, 0.5532, 0.8262], ["B", 0.6581, 0.4888, 0.9007], ["O", 0.1548, 0.3506, 0.5317], ["O", 0.7482, 0.8366, 0.8059], ["O", 0.784, 0.4709, 0.4978], ["B", 0.7485, 0.004, 0.5445], ["B", 0.0094, 0.624, 0.5469], ["O", 0.8933, 0.7932, 0.6947], ["O", 0.231, 0.383, 0.6356], ["O", 0.4112, 0.8781, 0.9933], ["B", 0.3416, 0.6282, 0.9397], ["O", 0.1895, 0.9048, 0.882], ["B", 0.1883, 0.5587, 0.8259], ["B", 0.5254, 0.0475, 0.6117], ["B", 0.3237, 0.4795, 0.9026], ["O", 0.3822, 0.6559, 0.6104], ["B", 0.6785, 0.7893, 0.7249], ["O", 0.4416, 0.2539, 0.5067], ["O", 0.0883, 0.2487, 0.7648], ["O", 0.7379, 0.3502, 0.7199], ["O", 0.3596, 0.5378, 0.6582], ["O", 0.3611, 0.439, 0.87], ["O", 0.6249, 0.4956, 0.5305], ["O", 0.0142, 0.9408, 0.8823], ["B", 0.1039, 0.5609, 0.4916], ["B", 0.6275, 0.6445, 0.9433], ["O", 0.1224, 0.1502, 0.7113], ["O", 0.6074, 0.1506, 0.9119], ["O", 0.7762, 0.4811, 0.5613], ["O", 0.3061, 0.9713, 0.9524], ["O", 0.0807, 0.462, 0.6077], ["O", 0.7618, 0.9013, 0.5456], ["B", 0.5355, 0.4902, 0.5095], ["O", 0.0848, 0.9962, 0.7809], ["O", 0.9772, 0.886, 0.632], ["O", 0.5362, 0.286, 0.5603], ["O", 0.1734, 0.1962, 0.8183], ["O", 0.286, 0.0557, 0.8201], ["O", 0.585, 0.4022, 0.7721], ["B", 0.3165, 0.3391, 0.9496], ["Y", 0.1491, 0.9921, 0.7254], ["B", 0.4191, 0.1883, 0.6275], ["B", 0.3584, 0.5333, 0.5239], ["B", 0.8289, 0.4104, 0.8797], ["B", 0.9732, 0.4487, 0.7396], ["O", 0.4495, 0.8367, 0.7581], ["O", 0.6655, 0.0274, 0.9545], ["O", 0.8552, 0.7748, 0.5158], ["O", 0.7153, 0.0478, 0.513], ["B", 0.6321, 0.1007, 0.502], ["O", 0.9854, 0.439, 0.7752], ["O", 0.9179, 0.8664, 0.466], ["B", 0.4044, 0.8379, 0.478], ["O", 0.2636, 0.493, 0.5311], ["O", 0.6331, 0.5845, 0.9134], ["B", 0.3079, 0.8089, 0.6954], ["B", 0.478, 0.7945, 0.7255], ["B", 0.1722, 0.478, 0.6289], ["O", 0.7803, 0.059, 0.5739], ["Y", 0.5056, 0.2847, 0.8802], ["O", 0.9742, 0.4417, 0.6596], ["B", 0.4271, 0.746, 0.6075], ["O", 0.491, 0.4406, 0.6298], ["B", 0.9348, 0.8253, 0.4996], ["B", 0.1924, 0.1001, 0.8301], ["O", 0.7182, 0.0355, 0.8783], ["B", 0.7955, 0.3811, 0.4787], ["O", 0.362, 0.6261, 0.506], ["Y", 0.5724, 0.3145, 0.7144], ["B", 0.4351, 0.4625, 0.6599], ["O", 0.4082, 0.7743, 0.6995], ["B", 0.1165, 0.2646, 0.8], ["O", 0.5184, 0.7687, 0.5894], ["O", 0.2315, 0.559, 0.6139], ["B", 0.0542, 0.4686, 0.681], ["O", 0.7423, 0.296, 0.4877], ["O", 0.6382, 0.4186, 0.6656], ["O", 0.4134, 0.2412, 0.7457], ["O", 0.6991, 0.8272, 0.4898], ["O", 0.9375, 0.0615, 0.6327], ["B", 0.3395, 0.095, 0.7914], ["O", 0.1746, 0.1667, 0.4678], ["O", 0.76, 0.4821, 0.8899], ["O", 0.4698, 0.5375, 0.8325], ["O", 0.9361, 0.7706, 0.8496], ["O", 0.1361, 0.6043, 0.8538], ["B", 0.8684, 0.8532, 0.9482], ["O", 0.6143, 0.7493, 0.9423], ["B", 0.5867, 0.3446, 0.8052], ["O", 0.1451, 0.5951, 0.4612], ["O", 0.9558, 0.7917, 0.9444], ["O", 0.39, 0.1358, 0.8855], ["O", 0.3382, 0.2472, 0.6209], ["O", 0.6276, 0.6033, 0.9776], ["O", 0.1688, 0.735, 0.9392], ["B", 0.9547, 0.5101, 0.9092], ["O", 0.3993, 0.8441, 0.6192], ["O", 0.0299, 0.9079, 0.7052], ["O", 0.4485, 0.599, 0.7719], ["O", 0.86, 0.6988, 0.7946], ["O", 0.8978, 0.4439, 0.6042], ["O", 0.6658, 0.203, 0.8574], ["B", 0.6124, 0.1166, 0.9487], ["B", 0.1413, 0.2211, 0.7347], ["B", 0.3139, 0.2159, 0.745], ["B", 0.0339, 0.8072, 0.5533], ["B", 0.0697, 0.4393, 0.7963], ["B", 0.0895, 0.3629, 0.5036], ["O", 0.2824, 0.1251, 0.761], ["Y", 0.2706, 0.4497, 0.7046], ["O", 0.3811, 0.2697, 0.9265], ["O", 0.4413, 0.1102, 0.7907], ["O", 0.9792, 0.3313, 0.9581], ["O", 0.3366, 0.5821, 0.9059], ["B", 0.6262, 0.2856, 0.5789], ["O", 0.0069, 0.1067, 0.4806], ["O", 0.3783, 0.3781, 0.9794], ["B", 0.4839, 0.8492, 0.8343], ["O", 0.2839, 0.3599, 0.575], ["B", 0.1512, 0.7695, 0.6634], ["B", 0.2348, 0.4028, 0.5467], ["O", 0.4443, 0.4818, 0.5313], ["Y", 0.0654, 0.782, 0.8998]]}, "definitions": "The barrier for holes is the channel's valence edge less the insulator's, and that for electrons is the insulator's conduction edge less the channel's. By our own rule, the glass's valence edge passes over one filled level for every 20 anions, which in oxides usually puts it 0.2 to 0.7 eV under the highest, and with nitrogen can put it further. Its conduction edge passes over up to as many empty levels that are spread over fewer than ten atoms.", "notes_on_the_results": {"caveats": ["The channel has next to no gap in this calculation, and any that the real one has would lower the barrier for electrons."]}, "run_times": ["r²SCAN and HSE06 on the channel's crystal in our DFT code (8 atoms): 59 s on 16 vCPUs (AMD EPYC).", "melt, quench and vibrations of the glass with PET-MAD, 6 runs (125 atoms): 1,963 to 2,619 s each on 4 vCPUs (AMD EPYC).", "r²SCAN relaxation of the glass in our DFT code, 6 runs (125 atoms): 328 to 1,206 s each on 16 vCPUs (Intel Xeon).", "levels of the glass in our DFT code, once with HSE06 and twice with dielectric-dependent PBE0, 6 runs (125 atoms): 418 to 707 s each on 16 vCPUs (Intel Xeon).", "melt and quench of the insulator on the channel with PET-MAD, 10 runs (325 atoms): 1,484 to 2,326 s each on 16 vCPUs (AMD EPYC, Intel Xeon).", "r²SCAN relaxation of the stack in our DFT code, 10 runs (325 atoms): 506 to 1,696 s each on 16 vCPUs (AMD EPYC, Intel Xeon)."]}